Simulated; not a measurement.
{"formula": "La4AuZn3", "space_group": "P4/mmm", "property": "Mössbauer parameters", "of": {"nucleus": "197Au"}, "method": {"name": "r²SCAN", "program": "dft", "known_error": "Those of linear gold(I) were 11 to 38% too small, and those of square-planar gold(III) up to 1.9 mm/s off, most of all where the measured one is near zero."}, "notes": ["Spin–orbit coupling is left out, which can move the gradients at and beside Au. In our tests it moved some heavy elements' by next to nothing, and Bi's in Bi₂Se₃ by over half.", "The line was fitted to shifts from −1.47 to +2.45 mm/s, so one outside that range may be further off."], "structure": {"cell": {"a": 3.768, "c": 14.949}, "sites": [["La", "2g", 0, 0, 0.1255], ["La", "2g", 0, 0, 0.375], ["Au", "1c", 0.5, 0.5, 0], ["Zn", "1d", 0.5, 0.5, 0.5], ["Zn", "2h", 0.5, 0.5, 0.2535]], "relaxed_in": "r²SCAN", "starting_structure": "a calculated one from the Alexandria database"}, "values": {"sites": {"Au": {"isomer_shift_mm_per_s": null, "quadrupole_splitting_mm_per_s": -0.65, "Vzz_1e21_V_per_m2": -6.13, "asymmetry": 0, "Vzz_axis": "along c"}}}, "ground_state": {"method": "r²SCAN", "program": "dft", "energy_above_hull_meV_per_atom": 11, "magnetic_order": "none"}, "notes_on_the_results": {"notes": ["The parameters are for atoms at rest. Velocities are for the γ ray of 77.3 keV. The splitting has the sign of eQVzz, for the ground level's tabulated quadrupole moment Q of +547 mb (Stone, IAEA, INDC(NDS)-0833, 2021).", "At Au the isomer shift comes out as +6.77 mm/s.", "By Löwdin's projections in the DFT code, Au's d orbitals hold 9.60 electrons, and dxy + dx²−y² − (dxz + dyz)/2 − dz² is +0.01, with z along the axis of Vzz. These counts move charge from anions to cations, so they compare only between sites with like neighbours, and to about 0.03 electron. A positive imbalance makes Vzz more positive, but uneven p orbitals, which aren't counted, often outweigh it.", "The isomer shift is against a source in Pt, from the density at the nucleus by a straight line that is fitted to the measured shifts of 12 sites. It misses those by nearly a fifth of their range, so the shift isn't given as a value."]}, "run_times": {"this_property": ["r²SCAN single point with electric field gradients (8 atoms, 1,936 k-points): 2.4 min on 4 vCPUs (Intel Xeon).", "r²SCAN single point with electric field gradients on a coarser k-mesh as a check (8 atoms, 864 k-points): 41 s on 4 vCPUs (Intel Xeon).", "r²SCAN single point (8 atoms, 400 k-points): 35 s on 4 vCPUs (AMD EPYC).", "Together these used 15 vCPU-minutes."]}}